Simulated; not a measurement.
{"formula": "YScAl3Si2", "space_group": "Cm", "property": "electric field gradients and quadrupole couplings", "method": {"name": "r²SCAN", "program": "dft", "known_error": "In our tests on 74 crystals, 83 quadrupole couplings of various elements lay typically 10% from the measured ones, and within 25% four times in five, though small ones can be far off."}, "notes": ["The gradients are for atoms at rest. Vzz is the tensor's principal value of largest size. A coupling is the size of eQVzz/h, for the isotope's tabulated quadrupole moment Q (Stone, IAEA, INDC(NDS)-0833, 2021). A site's number counts its element's sites in the structure's order."], "caution": "Some of these results are doubtful; see the notes after them.", "structure": {"cell": {"a": 9.917, "b": 3.976, "c": 6.495, "beta": 100.15}, "sites": [["Y", "2a", 0, 0, 0], ["Sc", "2a", 0.2373, 0, 0.6431], ["Al", "2a", 0.3129, 0, 0.1958], ["Al", "2a", 0.6237, 0, 0.3286], ["Al", "2a", 0.9238, 0, 0.4613], ["Si", "2a", 0.5251, 0, 0.68], ["Si", "2a", 0.7131, 0, 0.9572]], "relaxed_in": "r²SCAN", "starting_structure": "a calculated one from the Open Quantum Materials Database"}, "values": {"sites": {"Y": {"Vzz_1e21_V_per_m2": -3.15, "asymmetry": 0.69}, "Sc": {"Vzz_1e21_V_per_m2": -1.14, "asymmetry": 0.16, "isotope": "45Sc", "quadrupole_coupling_size_MHz": 6.07, "highest_NQR_line_MHz": 1.3}, "Al1": {"Vzz_1e21_V_per_m2": -0.96, "asymmetry": 0.7, "Vzz_axis": "at 86° to its shortest bond (to Si)", "isotope": "27Al", "quadrupole_coupling_size_MHz": 3.39, "highest_NQR_line_MHz": 0.944}, "Al2": {"Vzz_1e21_V_per_m2": 1.84, "asymmetry": 0.91, "Vzz_axis": "at 46° to its shortest bond (to Si)", "isotope": "27Al", "quadrupole_coupling_size_MHz": 6.53, "highest_NQR_line_MHz": 1.75}, "Al3": {"Vzz_1e21_V_per_m2": -0.35, "asymmetry": 0.47, "Vzz_axis": "at 87° to its shortest bond (to Si)", "isotope": "27Al", "quadrupole_coupling_size_MHz": 1.25, "highest_NQR_line_MHz": 0.36}, "Si1": {"Vzz_1e21_V_per_m2": 1.6, "asymmetry": 0.44}, "Si2": {"Vzz_1e21_V_per_m2": 2.01, "asymmetry": 0.66}}}, "ground_state": {"method": "r²SCAN", "program": "dft", "energy_above_hull_meV_per_atom": 17, "magnetic_order": "none"}, "notes_on_the_results": {"notes": ["By Löwdin's projections, Al1's p orbital along the axis of Vzz holds 0.83 electrons, and the two across it 0.69 each on average; Al2's p orbital along the axis of Vzz holds 0.59 electrons, and the two across it 0.74 each on average; Al3's p orbital along the axis of Vzz holds 0.84 electrons, and the two across it 0.70 each on average. These counts move charge from anions to cations, so they compare only between sites with like neighbours, and to about 0.03 electron. In our tests an imbalance of under 0.2 electron followed the gradient poorly.", "At Y, Sc, Si1 and Si2, a coarser mesh of k-points may change the gradient by up to a quarter, or by 0.04 × 10²¹ V/m² where it is small.", "Where the asymmetry is near 1, Vzz's sign and axis say little."]}, "run_times": {"this_property": ["r²SCAN single point with electric field gradients, 2 runs (7 atoms): 14 s (1,600 k-points) and 26 s (3,750 k-points) on 16 vCPUs (AMD EPYC).", "r²SCAN single point (7 atoms, 784 k-points): 11 s on 16 vCPUs (AMD EPYC).", "Together these used 14 vCPU-minutes."]}}